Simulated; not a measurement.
{"formula": "Fe2Cr3O12", "space_group": "P-1", "property": "magnetic ground state among collinear orders", "method": {"name": "r²SCAN+U (U = 2.5 eV on Fe and 1 eV on Cr)", "program": "dft", "known_error": "On oxides and halides with a U in our tests, it told rightly whether a magnet has a net moment or is an antiferromagnet in 158 of 184, missed measured ordered moments by 0.3 μB on average, and gave an order to 10 of 11 that really have none. Its competing phases and elements may have used any of our builds. Put on one zero, their energies agreed within 0.13 meV per atom in nine of ten, but about one magnetic run in fifty ended in another state."}, "notes": ["The moments are spins alone, and a site's is that within a sphere whose radius is about 0.4 of its atom's shortest bond.", "A label such as Fe1 counts that element's sites, in the structure's order.", "In our tests on oxides, the gap in r²SCAN with a U missed measured ones by 0.5 eV on average, and was about as often too wide as too narrow."], "caution": "Some of these results are doubtful; see the notes after them.", "structure": {"cell": {"a": 6.588, "b": 8.327, "c": 9.811, "alpha": 108.18, "beta": 104.91, "gamma": 103.09}, "sites": [["Fe", "2i", 0.0548, 0.2095, 0.0165], ["Fe", "2i", 0.3708, 0.9553, 0.6082], ["Cr", "2i", 0.1254, 0.1115, 0.3406], ["Cr", "2i", 0.2184, 0.6603, 0.2551], ["Cr", "2i", 0.3992, 0.742, 0.8679], ["O", "2i", 0.0162, 0.6992, 0.1449], ["O", "2i", 0.0834, 0.0548, 0.1507], ["O", "2i", 0.1006, 0.9934, 0.6398], ["O", "2i", 0.1782, 0.3174, 0.4166], ["O", "2i", 0.1935, 0.4477, 0.1858], ["O", "2i", 0.2144, 0.7203, 0.4304], ["O", "2i", 0.2347, 0.804, 0.9613], ["O", "2i", 0.2965, 0.5362, 0.766], ["O", "2i", 0.3383, 0.0525, 0.4298], ["O", "2i", 0.3465, 0.2104, 0.0096], ["O", "2i", 0.4226, 0.8547, 0.7546], ["O", "2i", 0.4555, 0.7829, 0.261]], "relaxed_in": "r²SCAN+U (U = 2.5 eV on Fe and 1 eV on Cr)", "starting_structure": "a calculated one from the Materials Project"}, "values": {"magnetic_order": "antiferromagnetic", "kind_of_order_is_decided_in_this_method": true, "net_moment_μB_per_formula_unit": 0.0, "site_moments_μB": {"Fe1": [3.94, -3.94], "Fe2": [3.86, -3.86], "O1": [0.05, -0.05], "O3": [0.06, -0.06], "O5": [0.05, -0.05], "O6": [0.05, -0.05], "O7": [0.07, -0.07], "O10": [0.07, -0.07], "O11": [0.1, -0.1], "O12": [0.05, -0.05]}, "list_of_orders": [{"order": "spins opposed in all of the Fe2–Fe2 pairs at 3.20 Å, none of the Fe1–Fe1 pairs at 3.28 Å, all of the Fe1–Fe2 pairs at 4.68 Å, all at 5.09 Å and all of the Fe1–Fe1 pairs at 5.16 Å", "energy_meV_per_magnetic_atom": -12.1}, {"order": "the ground state's order (spins opposed in all of the Fe2–Fe2 pairs at 3.20 Å, all of the Fe1–Fe1 pairs at 3.28 Å, none of the Fe1–Fe2 pairs at 4.68 Å, none at 5.09 Å and all of the Fe1–Fe1 pairs at 5.16 Å)", "energy_meV_per_magnetic_atom": -11.9}, {"order": "spins opposed in all of the Fe2–Fe2 pairs at 3.20 Å, all of the Fe1–Fe1 pairs at 3.28 Å, none of the Fe1–Fe2 pairs at 4.68 Å, all at 5.09 Å and all of the Fe1–Fe1 pairs at 5.16 Å", "energy_meV_per_magnetic_atom": -11.8}, {"order": "parallel spins", "energy_meV_per_magnetic_atom": 0}]}, "ground_state": {"method": "r²SCAN+U", "program": "dft", "energy_above_hull_meV_per_atom": 25}, "notes_on_the_results": {"notes": ["By their coarse meshes of k-points, the list's energies can be several meV off.", "The crystal lies 25 meV per atom above another structure of this formula, one from the Materials Project in space group Pbcn.", "Spins are opposed in all of the Fe2–Fe2 pairs at 3.20 Å and in all of the Fe1–Fe1 pairs at 3.29 Å. The spins form alternating (−1 1 1) layers, 1.8 to 3.1 Å apart.", "This is the lowest state found from 35 collinear starts. The list's distances and energies, per Fe, are from rougher runs with fewer k-points, on the structure relaxed from parallel spins. With the two compared states relaxed and with the full k-points, this state lies 12.4 meV per Fe below parallel spins. The order that is lowest in the list has no final run to set against this one, so the pattern of the opposed spins is in doubt. The list leaves out further states, from −11.6 up."]}}